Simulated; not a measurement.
{"formula": "ThNiAl", "space_group": "P-62m", "property": "optical response and colour of a metal", "method": {"name": "r²SCAN", "program": "dft", "known_error": "In our tests on 21 metals, its reflectance near 633 nm missed the measured one by 4 percentage points in the median, but by 19 to 28 in copper, TiN and AuAl₂, and in an earlier test by 38 in VN."}, "notes": ["The spectrum is that of independent particles, without local fields or spin–orbit coupling. The free electrons' damping isn't calculated, but taken as 0.1 eV. The transitions between bands are smeared by 0.1 eV, and their lifetimes, which would smooth peaks and dips, are left out.", "A reflectance is a flat surface's at normal incidence, and the colour is that of its mirror reflection in daylight. They and ε are means over polarisations. The film is free-standing and has that mean ε, and the sunlight is AM1.5G. The sphere is far smaller than the wavelength, and a value for a range is a mean over photon energy.", "The lowest plasmon is taken as the first energy at which ε₁ rises through zero with an ε₂ under 2, or under 5 if that zero is sharp. The strongest peak of energy loss can lie far higher. Over 8 eV ε₁ often grazes zero, so the plasmon can be many eV wide, and another zero could have counted. Its energy hasn't been tested against measurement."], "structure": {"cell": {"a": 7.025, "c": 4.07}, "sites": [["Th", "3f", 0.4235, 0, 0], ["Ni", "1a", 0, 0, 0], ["Ni", "2d", "1/3", "2/3", 0.5], ["Al", "3g", 0.7728, 0, 0.5]], "relaxed_in": "r²SCAN", "starting_structure": "a calculated one from the Materials Project"}, "values": {"unscreened_plasma_energy_of_free_electrons_eV": 2.76, "least_unscreened_plasma_energy_over_polarisations_eV": 2.21, "polarisation_of_plasmon_and_onset": "along c", "lowest_plasmon_eV": 14.74, "interband_onset_eV": null, "reflectance_percent": {"450 nm": 57, "550 nm": 55, "633 nm": 62, "650 nm": 62}, "permittivity_at_633_nm": {"ε1": -5.0, "ε2": 26}, "interband_ε2": {"0.5 eV": 60, "0.75 eV": 48, "1 eV": 45, "1.25 eV": 38, "1.5 eV": 38, "2 eV": 25, "3 eV": 17, "5 eV": 8.9}, "plasmonic_quality_−ε1/ε2_at_633_nm": 0.19, "colour_CIELAB": {"L*": 80, "a*": 4, "b*": 0, "C*": 4}, "sunlight_absorbed_by_an_opaque_piece_percent": 39, "daylight_through_a_10_nm_film_percent": 20, "width_of_hyperbolic_range_eV": 0.0, "absorption_of_a_small_sphere_in_water_um2_per_um3": {"400 to 700 nm": 13, "700 to 1350 nm": 3.7}, "mean_interband_ε2_from_800_to_2500_nm": 44}, "ground_state": {"method": "r²SCAN", "program": "dft", "energy_above_hull_meV_per_atom": 0, "magnetic_order": "none"}, "notes_on_the_results": {"notes": ["The free electrons' plasma energy is 2.76 eV (2.2 across c and 3.6 along c). The plasmon is given for light polarised along c, where the crystal conducts best. That polarisation's ε₁ first rises through zero at 0.66 eV, but with an ε₂ of 51 that is too damped to count as a plasmon. The lowest zero that is sharp, or has little loss, is the plasmon at 14.74 eV.", "For light polarised along c, the ε₂ of the transitions between bands is already over 1 at 0.3 eV, the lowest energy that is looked at, so no onset is given. A clear window, in which it stays under 1 just above the plasmon, is looked for only where the plasmon lies under 5 eV.", "The absorption of a small sphere of it in water has no strong, clear peak between 0.5 and 5 eV, but rises to 60 μm² per μm³ by 5 eV. The sphere's plasmon needs ε₁ near −3.5 and a small ε₂.", "From 0.77 eV to 1.41 eV, ε₁ is negative for one polarisation and positive for another, and that is the widest of several such stretches. But to count as hyperbolic it has to be larger in size than ε₂ in both, and no such range is 0.05 eV wide. Within that stretch it comes nearest at 1.14 eV, where ε is 17 + 46i across c and −13 + 36i along c."]}, "run_times": {"this_property": ["r²SCAN single point with independent-particle optics (9 atoms, 396 k-points, 102 empty bands): 50 min on 4 vCPUs (AMD EPYC)."]}}